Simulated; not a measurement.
{"formula": "Cr3Si", "space_group": "Pm-3n", "property": "the elastic constants, and the bulk, shear and Young's moduli", "method": {"name": "small strains, starting from the crystal as relaxed in r²SCAN", "program": "VASP 6.6.1", "run_in": "r²SCAN", "as_run": ["VASP strained the relaxed crystal, in r²SCAN."], "in_general": "The cell is strained slightly along each independent direction, its atoms are relaxed, and the elastic constants are read from the stresses, in the ground state's own method and magnetic order. The moduli are Hill's means for a dense polycrystal at 0 K. They say how a perfect crystal gives at first, and nothing of when it yields or breaks. Our DFT code, VASP or ABINIT gives the forces and stresses, and our own scripts fit the constants to them. Outside our DFT code they also relax the atoms, and they correct VASP's stress for its cutoff."}, "notes": ["VASP strained the relaxed crystal, in r²SCAN."], "values": {"bulk_modulus_in_GPa": 148, "shear_modulus_in_GPa": 161, "Young's_modulus_in_GPa": 354}, "structure": {"cell": {"a": 4.507}, "sites": [["Cr", "6c", 0.25, 0, 0.5], ["Si", "2a", 0, 0, 0]], "relaxed_in": "r²SCAN", "starting_structure": "a measured one from the Crystallography Open Database"}, "notes_on_the_results": {"notes": ["Elastic constants in GPa (atoms relaxed under strains of about 2%, averaged over magnetic domains): C₁₁ = 386, C₁₂ = 28.4, C₄₄ = 150.", "A polycrystal, by Hill's mean: bulk modulus 148 GPa, shear modulus 161 GPa, Young's modulus 354 GPa, Poisson's ratio 0.10."]}, "run_times": {"this_calculation": ["The learned potential PET-OMat, finite-difference Hessian to precondition DFT's relaxation, 6 runs (8 atoms): 6 to 11 s each on 4 vCPUs, summing to 48 s.", "VASP, r²SCAN relaxation in a fixed cell for the elastic constants, 6 runs (8 atoms, 15×15×15 k-mesh, spin-polarised): from 64 min to 3.5 h (both of those: 3 steps) on 32 vCPUs, summing to 12 h.", "Together these used 399 vCPU-hours."]}}